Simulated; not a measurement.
{"formula": "Ti2NiRh2CuAl2", "space_group": "P-4m2", "property": "orbital make-up of the electronic states", "method": {"name": "r²SCAN, with Löwdin's projections of the states", "program": "our DFT code", "known_error": "In our tests on 61 crystals, our DFT code and VASP agreed within 0.05 eV on a centre and 1 point on a share nine times in ten, but another choice of orbitals often changes a share by 10 to 60% of itself, and typically moves a centre by 0.1 eV, or by 0.3 for an early metal's d and 0.7 for a metal's p."}, "notes": ["Our DFT code projects the states on free atoms' orbitals, made orthogonal by Löwdin's method, and our own script averages over energy, so counts and shares are approximate.", "A shell's centre is the mean energy of the middle 80% of its filled states, over all its element's atoms, and its marks are the means around their 10% and 90% points. Its count includes its share of the bonds, so a formally empty shell has one too.", "Energies are from the Fermi level, and states are counted down to −12 eV, or −17 for Ti 3d and Al 3p. A shell may have gaps between its marks, so its centre is a mean and needn't be a level. Weight in a distant band can pull a mark far out, and the centre too.", "Densities of states are of both spins, and are converged to about 5%, except beside narrow peaks and in dips. Those at the Fermi level are averaged over about 0.1 eV, so beside a steep edge they take in its tail.", "The rest of the states lies in shells that aren't named, such as most elements' outer s, or in no orbital, as between the atoms. Most metals' empty p shells aren't projected on, so their neighbours' counts and shares take in part of that weight."], "caution": "The crystal's structure or ground state is in some doubt; see the notes after the results.", "structure": {"cell": {"a": 4.251, "c": 6.027}, "sites": [["Ti", "2g", 0, 0.5, 0.2469], ["Ni", "1a", 0, 0, 0], ["Rh", "1b", 0.5, 0.5, 0], ["Rh", "1d", 0, 0, 0.5], ["Cu", "1c", 0.5, 0.5, 0.5], ["Al", "2g", 0, 0.5, 0.7506]], "relaxed_in": "r²SCAN", "starting_structure": "a calculated one from the Open Quantum Materials Database"}, "values": {"filled_shells": {"Ti 3d": {"electrons_per_atom": 2.8, "centre_eV": -2.5, "lower_mark_eV": -5.2, "upper_mark_eV": -0.3}, "Ni 3d": {"electrons_per_atom": 8.8, "centre_eV": -2.63, "lower_mark_eV": -4.1, "upper_mark_eV": -1.3}, "Rh 4d": {"electrons_per_atom": 8.4, "centre_eV": -3.36, "lower_mark_eV": -5.0, "upper_mark_eV": -1.7}, "Cu 3d": {"electrons_per_atom": 9.7, "centre_eV": -3.66, "lower_mark_eV": -4.6, "upper_mark_eV": -2.4}, "Al 3p": {"electrons_per_atom": 2.6, "centre_eV": -3.56, "lower_mark_eV": -6.1, "upper_mark_eV": -0.7}}, "states_at_the_fermi_level_per_eV_per_atom": 0.41, "mean_states_per_eV_per_atom_in_ranges_from_the_fermi_level": {"−1.5 to 0 eV": 0.49, "−0.3 to 0 eV": 0.5, "0 to 0.3 eV": 0.56, "0 to 1.5 eV": 0.73}, "shares_at_the_fermi_level_percent": {"Ti 3d": 47, "Rh 4d": 17, "Al 3p": 15, "Cu 3d": 7, "Ni 3d": 6, "the rest": 8}, "states_at_the_fermi_level_per_eV_per_atom_of_its_element": {"Ti 3d": 0.77, "Ni 3d": 0.2, "Rh 4d": 0.28, "Cu 3d": 0.24, "Al 3p": 0.25}}, "ground_state": {"method": "r²SCAN", "program": "our DFT code", "energy_above_hull_meV_per_atom": 45, "magnetic_order": "antiferromagnetic"}, "notes_on_the_results": {"notes": ["Within 1.5 eV of the Fermi level the density of states, per eV and atom and averaged over about 0.1 eV, is highest (1.87) at the upper end of that range. Within 1.5 eV of the Fermi level it is lowest (0.23) at −1.20 eV.", "The remaining notes are on the crystal's structure and ground state.", "Only some starts reach its moments, and DFT often gives such a metal moments that the real one lacks, so this one's may not be real."]}, "run_times": {"this_property": ["Our DFT code, r²SCAN single point with density of states (16 atoms, 200 k-points, 1,600-point k-mesh for the density of states, spin-polarised): 2.0 min on 16 vCPUs (AMD EPYC)."]}}